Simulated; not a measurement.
{"formula": "HgGa2S4", "space_group": "I-4", "property": "relaxed structure and ground state", "method": {"name": "r²SCAN0", "program": "dft", "in_general": "The crystal is relaxed with density functional theory in a plane-wave PAW code, using r²SCAN0, a hybrid of r²SCAN with a quarter of exact exchange, with spin. DFT starts from a learned potential's guess (PET-MAD or PET-OMat) where that lies near the starting structure, and from the starting structure too where the guess goes far. A few collinear magnetic orders are tried wherever a moment survives, and the relaxation keeps the starting symmetry unless such an order lowers it. All this is at 0 K, for perfectly ordered crystals, without zero-point energy, spin–orbit coupling, a Hubbard U or long-range dispersion forces. Here r²SCAN relaxes each crystal first and searches its magnetic orders. r²SCAN0 then relaxes it again on a coarser k-mesh, and its energy is corrected to the usual mesh by the change that r²SCAN shows between the two. In HSE06, where we tested it, that leaves an error of about 2 meV per atom in an insulator, and up to 20 in a metal. Where both functionals give a crystal no moments and a gap of over 0.15 eV, and r²SCAN shows that the coarser mesh displaces its structure, that is corrected in the same way."}, "values": {"volume_Å3_per_atom": 22.64, "density_g_per_cm3": 4.91, "formation_energy_eV_per_atom": -0.753, "band_gap_eV": 3.63, "least_direct_gap_eV": 3.63, "magnetic_order": "none"}, "structure": {"cell": {"a": 5.567, "c": 10.224}, "sites": [["Hg", "2a", 0, 0, 0], ["Ga", "2b", 0, 0, 0.5], ["Ga", "2c", 0, 0.5, 0.25], ["S", "8g", 0.2323, 0.2262, 0.6357]], "relaxed_in": "r²SCAN0", "starting_structure": "a measured one from the Crystallography Open Database", "before_relaxation": {"space_group": "I-4", "cell": {"a": 5.511, "c": 10.239}, "sites": [["Hg", "2a", 0, 0, 0], ["Ga", "2b", 0, 0, 0.5], ["Ga", "2c", 0, 0.5, 0.25], ["S", "8g", 0.2282, 0.2325, 0.6374]]}}, "measured": ["Measured at an unlisted temperature: a = 5.511 Å and c = 10.239 Å (Schwer and Krämer, Zeitschrift für Kristallographie 190, 103, 1990; COD 8104319). The relaxed volume is 1.9% larger. In the measured cell, the relaxed fractional coordinates put every atom within 0.05 Å of its measured place."], "notes_on_the_results": {"notes": ["Relaxed HgGa₂S₄: space group I-4, 7 atoms in the primitive cell, 22.64 Å³ per atom, 4.91 g/cm³", "Neighbours: Hg has 4 S at 2.54 Å [HgS₄ tetrahedron, angles 107 to 114°]. Ga1 has 4 S at 2.28 Å [GaS₄ tetrahedron, angles 105 to 112°]. Ga2 has 4 S at 2.27 Å [GaS₄ tetrahedron, angles 105 to 118°]. S has 2 Ga at 2.27 and 2.28 Å (112° apart) and 1 Hg at 2.54 Å. The shortest Hg–Ga distance is 3.78 Å and Ga–Ga 3.78 Å.", "Formation energy: −0.753 eV per atom, from bcc Hg (space group Im-3m; r²SCAN0 puts this form 18 meV per atom lower than α-Hg), α-Ga (space group Cmce) and orthorhombic S₈ (space group Fddd).", "Magnetism: no moments.", "r²SCAN had relaxed the crystal to 22.89 Å³ per atom.", "Band gap (r²SCAN0): 3.63 eV, direct, at Γ. On this structure r²SCAN's gap is 2.12 eV, and direct."]}, "run_times": {"this_calculation": ["r²SCAN single point, 4 runs (7 atoms): from 6 s (32 k-points) to 18 s (245 k-points) on 4 vCPUs (AMD EPYC), summing to 41 s.", "r²SCAN relaxation (7 atoms, 4×4×4 k-mesh, 4 steps): 11 s on 4 vCPUs (AMD EPYC).", "r²SCAN0 relaxation (7 atoms, 32 k-points, 5 steps): 25 s on 16 vCPUs (AMD EPYC).", "r²SCAN single point with band energies, 2 runs (7 atoms, 4×4×4 k-mesh): 12 s (bands at 18 k-points) and 14 s (bands at 80 k-points) on 4 vCPUs (AMD EPYC).", "r²SCAN0 single point with band energies (7 atoms, 4×4×4 k-mesh, bands at 1 k-point): 25 s on 16 vCPUs (AMD EPYC).", "Together these used 19 vCPU-minutes."]}}